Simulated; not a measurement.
{"property": "core-level binding energies and their shifts (XPS)", "surface": "bare Mo(110)", "species": "butanal (butanal), adsorbed whole. Its O is bonded to 2 Mo of the surface; 1 of its C is bonded to 2 Mo of the surface; 2 of its H are each bonded to 1 Mo of the surface; 1 of its C is bonded to 1 Mo of the surface.", "structure_from": "r²SCAN+rVV10 in our DFT code relaxed it, after a search with a learned potential. It's the lowest structure found in which the adsorbate stays whole, and its reactions, which may lead lower, weren't searched for. In that functional it lies at -2.60 eV from the clean slab and the free adsorbate.", "series": ["Core levels after adsorption of aldehydes and ketones on bare Mo(110), changing the groups on the carbonyl", "Core levels after adsorption of butanal on the close-packed faces of bare metals, changing the metal", "Core levels after adsorption of butanal on the metals, nitrides and oxides that meet in selective deposition, changing the surface"], "slab": "The slab was cut from the bulk crystal, with 4 atomic layers. The lowest 2 are held at the bulk's places. Here its cell has 64 Mo, 4 C, O and 8 H in all, on 1.12 nm², which makes 0.89 of the added species per nm².", "definition": "A binding energy is the energy that takes one electron out of that atom's core shell, with the other electrons relaxed and the nuclei held, as in the main line of an X-ray photoelectron spectrum (XPS). It counts from the Fermi level. For a shift from a gas, the clean face's work function is added. A shift is this line less the other, so that a positive one is a higher binding energy. Its initial-state part is the change in the depth of the shell's Kohn–Sham level without a hole, and its final-state part is the rest, which is negative where the hole is better screened. Satellites, multiplets and vibrations are left out.", "method": "Plane-wave PAW DFT in VASP 6.6.1, in r²SCAN, RPBE and PBEsol, all on that one structure, with a cutoff of 450 eV, real-space projectors, Gaussian smearing of 0.15 eV, a Γ-centred 3×3 mesh, and the Coulomb kernel cut off across the vacuum. The PAW files are Mo_sv, C, O and H. Each energy is the difference of two self-consistent total energies, with and without the hole (ΔSCF). The hole is spherical and has no spin, and the rest of the core is frozen. The runs have no spin. The electron goes to the Fermi level. Our own classical correction, for a charge and its mirror image with the calculated dipole, takes out the repulsion of the hole's periodic images. Charges are Bader's, from critic2, and count the hole's own. They're only a rough guide to a shift, since a hole makes its atom's basin swell, and the border between two atoms of one element moves easily. So a species' gain of Bader electrons overstates what the hole draws from the slab, most of all where its atom is bonded to the surface. A bond here is a distance within about 0.4 Å of the sum of two covalent radii.", "scale": "The calculation gives only differences, so each functional is made to match one measured line of each element, which no shift depends on: O 1s at 539.9 eV in H2O gas (as given by Ozaki et al., 2016); C 1s at 290.84 eV in CH4 gas (as given by Wang and Chong, 2025); Mo 3d5/2 at 227.9 eV from the Fermi level in molybdenum (as given by the X-Ray Data Booklet).", "known_errors": "Our lab check was on faces of metals, clean and with atoms or small molecules. r²SCAN missed 19 measured shifts of the substrate's own top atoms by 0.07 eV on average, or 20% of their mean size (RPBE by 0.06 eV and PBEsol by 0.06 eV), and by 0.1 at most, and had the right sign in 15 of the 15 of 0.2 eV or more. It missed 34 binding energies by 0.20 eV on average, or 0.05% (RPBE by 0.26 eV and PBEsol by 0.27 eV), and by 0.7 at most. In a change of those from one species or surface to another it missed by 0.29 eV, or 23% of the changes' mean size. That met our own marks. It had no case like this one, with such a species on this sort of substrate, so these values' errors may be larger. On the molecules by which we chose the PAW files, r²SCAN's shifts differed on average from those of all-electron PySCF, whose whole core relaxes, by 0.03 eV for O (2%; 8 molecules; 0.05 eV in the final-state part alone), 0.05 eV for C (1%; 10 molecules; 0.03 eV in the final-state part alone) and 0.17 eV for Mo (3%; 4 molecules; 0.04 eV in the final-state part alone). In tests on Al, Cu or Ru, a line moved by 0.02 eV on average and 0.07 at most with the holes twice as far apart, at the same coverage (6 holes, in PBEsol); by 0.01 eV on average and 0.02 at most with a finer k-mesh (6 holes, in PBEsol); by 0.04 eV on average and 0.14 at most with a cutoff of 600 eV and exact projectors (6 holes, in r²SCAN). At the top of a tall species the holes' distance moved one by 0.11 eV. No thicker slab of a metal was tested. No shift of a surface species from a free molecule was checked against measurements, and such a one also has the error of the face's vacuum level. The lines are for this coverage, and include the field of the species in the other cells. In three PBEsol tests outside metals, a quarter of the coverage moved a line by 0.14 to 0.37 eV, or 14 to 27% of the species' change to the vacuum level. A line also depends on its structure: bonds 0.02 Å shorter moved one molecule's Hf 4f by 0.22 eV.", "substrate": {"about": "Its own lines are of a hole in a supercell of 64 atoms of the bulk crystal, at the slab's calculated lattice. The scales' crystals have lattices of their own, so even a pure metal's line can differ a little from the one that sets its scale.", "binding_energy_eV": {"Mo 3d5/2": {"r²SCAN": 227.9, "RPBE": 227.9, "PBEsol": 227.9}}, "clean_face's_work_function_eV": {"r²SCAN": 4.63, "RPBE": 4.45, "PBEsol": 4.74}, "work_function_with_the_species_in_r²SCAN_eV": 4.04}, "lines": [{"line": "O 1s", "atom": "O1", "which_is": "O in butanal, bonded to C, and to 2 Mo of the surface", "atoms_like_it_with_itself": 1, "bond_lengths_ang": {"C": [1.42], "surface Mo": [2.08, 2.25]}, "height_over_the_clean_face's_outermost_heavy_atom_ang": 1.7, "binding_energy_eV": {"r²SCAN": 531.2, "RPBE": 531.24, "PBEsol": 531.42}, "shifts": [{"from": "free butanal's O bonded to C", "eV": {"r²SCAN": -2.36, "RPBE": -2.46, "PBEsol": -2.13}, "initial-state_part_in_r²SCAN_eV": 1.59, "final-state_part_in_r²SCAN_eV": -3.95}], "in_r²SCAN": {"bader_charge_without_and_with_the_hole_e": [-1.13, -0.74], "species'_gain_of_bader_electrons_with_the_hole": 0.65, "correction_for_the_hole's_images_already_included_eV": 0.0}}, {"line": "C 1s", "atom": "C2", "which_is": "C in butanal, bonded to H, O and C, and to 2 Mo of the surface", "atoms_like_it_with_itself": 1, "bond_lengths_ang": {"H": [1.14], "O": [1.42], "C": [1.51], "surface Mo": [2.26, 2.35]}, "height_over_the_clean_face's_outermost_heavy_atom_ang": 1.7, "binding_energy_eV": {"r²SCAN": 285.5, "RPBE": 285.52, "PBEsol": 285.64}, "shifts": [{"from": "free butanal's C bonded to H, O and C", "eV": {"r²SCAN": -3.52, "RPBE": -3.48, "PBEsol": -3.21}, "initial-state_part_in_r²SCAN_eV": 0.51, "final-state_part_in_r²SCAN_eV": -4.03}], "in_r²SCAN": {"bader_charge_without_and_with_the_hole_e": [0.09, -0.71], "species'_gain_of_bader_electrons_with_the_hole": 0.72, "correction_for_the_hole's_images_already_included_eV": 0.0}}, {"line": "C 1s", "atom": "C3", "which_is": "C in butanal, bonded to 2 H and 2 C, and to Mo of the surface", "atoms_like_it_with_itself": 1, "bond_lengths_ang": {"H": [1.09, 1.16], "C": [1.51, 1.53], "surface Mo": [2.58]}, "height_over_the_clean_face's_outermost_heavy_atom_ang": 2.6, "binding_energy_eV": {"r²SCAN": 285.09, "RPBE": 285.1, "PBEsol": 285.12}, "shifts": [{"from": "free butanal's C bonded to 2 H and 2 C (the one at 291.14 eV in r²SCAN, 1.50 and 1.52 Å from its heavy neighbours)", "eV": {"r²SCAN": -1.41, "RPBE": -1.53, "PBEsol": -1.33}, "initial-state_part_in_r²SCAN_eV": 1.43, "final-state_part_in_r²SCAN_eV": -2.84}], "in_r²SCAN": {"bader_charge_without_and_with_the_hole_e": [-0.06, -1.08], "species'_gain_of_bader_electrons_with_the_hole": 0.56, "correction_for_the_hole's_images_already_included_eV": -0.03}}, {"line": "C 1s", "atom": "C4", "which_is": "C in butanal, bonded to 2 H and 2 C", "atoms_like_it_with_itself": 1, "bond_lengths_ang": {"H": [1.1, 1.1], "C": [1.52, 1.53]}, "height_over_the_clean_face's_outermost_heavy_atom_ang": 3.6, "binding_energy_eV": {"r²SCAN": 285.05, "RPBE": 285.07, "PBEsol": 285.03}, "shifts": [{"from": "free butanal's C bonded to 2 H and 2 C (the one at 290.87 eV in r²SCAN, 1.52 and 1.52 Å from its heavy neighbours)", "eV": {"r²SCAN": -1.19, "RPBE": -1.3, "PBEsol": -1.16}, "initial-state_part_in_r²SCAN_eV": 0.95, "final-state_part_in_r²SCAN_eV": -2.14}], "in_r²SCAN": {"bader_charge_without_and_with_the_hole_e": [0.12, -1.06], "species'_gain_of_bader_electrons_with_the_hole": 0.44, "correction_for_the_hole's_images_already_included_eV": -0.11}}, {"line": "C 1s", "atom": "C5", "which_is": "C in butanal, bonded to 3 H and C", "atoms_like_it_with_itself": 1, "bond_lengths_ang": {"H": [1.09, 1.09, 1.09], "C": [1.52]}, "height_over_the_clean_face's_outermost_heavy_atom_ang": 4.2, "doubt": "With a hole in every cell the work function is under 2 eV, so the species probably draws too many electrons. In one such test, putting the holes twice as far apart cut those by 30%, and the line by 0.11 eV.", "binding_energy_eV": {"r²SCAN": 285.1, "RPBE": 285.15, "PBEsol": 285.04}, "shifts": [{"from": "free butanal's C bonded to 3 H and C", "eV": {"r²SCAN": -1.06, "RPBE": -1.15, "PBEsol": -1.04}, "initial-state_part_in_r²SCAN_eV": 0.66, "final-state_part_in_r²SCAN_eV": -1.72}], "in_r²SCAN": {"bader_charge_without_and_with_the_hole_e": [0.05, -1.11], "species'_gain_of_bader_electrons_with_the_hole": 0.4, "correction_for_the_hole's_images_already_included_eV": -0.2}}, {"line": "Mo 3d5/2", "atom": "Mo6", "which_is": "surface Mo bonded to H and 10 Mo, and to 2 C of the species", "atoms_like_it_with_itself": 1, "bond_lengths_ang": {"H": [2.04], "Mo": "2.71 to 3.20", "species C": [2.35, 2.58]}, "height_over_the_clean_face's_outermost_heavy_atom_ang": 0.1, "binding_energy_eV": {"r²SCAN": 227.83, "RPBE": 227.81, "PBEsol": 227.82}, "shifts": [{"from": "the substrate's own line", "eV": {"r²SCAN": -0.07, "RPBE": -0.09, "PBEsol": -0.08}, "initial-state_part_in_r²SCAN_eV": 0.04, "final-state_part_in_r²SCAN_eV": -0.11}], "in_r²SCAN": {"bader_charge_without_and_with_the_hole_e": [0.22, -0.22], "correction_for_the_hole's_images_already_included_eV": 0.0}}, {"line": "Mo 3d5/2", "atom": "Mo7", "which_is": "surface Mo bonded to H and 10 Mo, and to C of the species", "atoms_like_it_with_itself": 1, "bond_lengths_ang": {"H": [2.1], "Mo": "2.60 to 3.33", "species C": [2.26]}, "height_over_the_clean_face's_outermost_heavy_atom_ang": 0.0, "binding_energy_eV": {"r²SCAN": 227.7, "RPBE": 227.69, "PBEsol": 227.69}, "shifts": [{"from": "the substrate's own line", "eV": {"r²SCAN": -0.19, "RPBE": -0.21, "PBEsol": -0.21}, "initial-state_part_in_r²SCAN_eV": -0.07, "final-state_part_in_r²SCAN_eV": -0.12}], "in_r²SCAN": {"bader_charge_without_and_with_the_hole_e": [0.13, -0.31], "correction_for_the_hole's_images_already_included_eV": 0.0}}, {"line": "Mo 3d5/2", "atom": "Mo8", "which_is": "surface Mo bonded to 10 Mo, and to O of the species", "atoms_like_it_with_itself": 2, "bond_lengths_ang": {"Mo": "2.68 to 3.19", "species O": [2.25]}, "height_over_the_clean_face's_outermost_heavy_atom_ang": 0.1, "binding_energy_eV": {"r²SCAN": 227.87, "RPBE": 227.84, "PBEsol": 227.86}, "shifts": [{"from": "the substrate's own line", "eV": {"r²SCAN": -0.03, "RPBE": -0.05, "PBEsol": -0.04}, "initial-state_part_in_r²SCAN_eV": 0.12, "final-state_part_in_r²SCAN_eV": -0.15}], "in_r²SCAN": {"bader_charge_without_and_with_the_hole_e": [0.21, -0.21], "range_of_the_like_atoms'_initial-state_shifts_from_this_one_eV": [0.0, 0.07], "correction_for_the_hole's_images_already_included_eV": 0.0}}], "agreement_of_the_functionals": {"shifts_whose_sign_they_agree_on": 6, "shifts_whose_sign_they_disagree_on": 0, "other_shifts_within_0.1_eV_of_zero_in_one_or_more": 2, "their_mean_span": "0.14 eV, or 12% of the shifts' mean size"}, "clean_face's_top_atoms'_binding_energies_in_r²SCAN_eV": ["Mo bonded to 10 Mo, 0.0 Å deep: 227.71", "Mo bonded to 14 Mo, 2.1 Å deep: 228.03"], "structure": {"about": "In Å, with z along the outward normal. The atoms with lines are numbered, and the rest of the species and the slab's nearest atoms follow.", "cell_ang": [[10.891, 0.0, 0.0], [-3.63, 10.268, 0.0], [0.0, 0.0, 22.0]], "atoms": ["O1 0.00 0.00 0.00", "C2 1.42 0.08 0.05", "C3 2.14 -0.87 0.98", "C4 3.13 -0.20 1.92", "C5 4.07 -1.20 2.58", "Mo6 2.63 -1.17 -1.54", "Mo7 1.85 1.43 -1.70", "Mo8 -0.95 1.31 -1.56", "H 4.75 -0.70 3.27", "H 4.67 -1.72 1.83", "H 3.51 -1.95 3.15", "H 2.56 0.36 2.67", "H 3.72 0.53 1.34", "H 1.40 -1.48 1.51", "H 2.74 -1.70 0.43", "H 1.68 1.14 0.37", "Mo -0.08 -1.29 -1.64", "Mo 2.70 2.67 -3.83", "Mo 0.87 0.06 -3.79", "Mo 0.87 3.93 -1.66", "Mo -3.63 1.32 -1.66", "Mo -1.84 0.06 -3.78", "Mo 4.55 1.36 -1.68", "Mo -1.82 3.88 -1.66", "Mo 1.77 -2.49 -3.79", "Mo -0.03 2.63 -3.79", "Mo 3.59 0.07 -3.81", "Mo 5.39 -1.19 -1.68", "Mo 3.59 -3.79 -1.67", "Mo 3.60 3.94 -1.68", "Mo -2.74 2.62 -3.79", "Mo -2.80 -1.24 -1.68", "Mo 0.86 -3.79 -1.67", "Mo 4.48 -2.49 -3.79"]}, "run_times": ["the ground state of a slab in VASP, in PBEsol and then RPBE and then r²SCAN (77 atoms): 2,488 s on 16 vCPUs (AMD EPYC).", "a core hole of a slab in VASP, in PBEsol and then RPBE and then r²SCAN, 8 runs (77 atoms): 1,904 to 3,645 s each on 16 vCPUs (AMD EPYC, Intel Xeon)."]}